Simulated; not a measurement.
{"formula": "Y3AlC", "space_group": "Pm-3m", "property": "Seebeck coefficient against doping and temperature", "of": {"carriers": "holes"}, "method": {"name": "Boltzmann equation at a constant relaxation time, on r²SCAN's bands with spin–orbit coupling", "program": "The DFT code and BoltzTraP2 26.3.1", "known_error": "In our tests on six undoped semimetals at 300 K, it had the wrong sign in four, and missed the measured coefficients by 9 to 177 μV/K. In later tests with the DFT code on ScAs and WSi₂, whose bands overlap by over 1 eV, it had the right signs, and missed their small coefficients by up to 7 μV/K. Our only test on a doped crystal whose bands overlap by over 0.1 eV in r²SCAN was Cu₃SbSe₄, which is really a semiconductor, and there it missed measured coefficients by up to 340 μV/K."}, "notes": ["BoltzTraP2 interpolated the bands from 150 k-points that symmetry leaves distinct, and misses further points near the edges by about 1 meV.", "Each mass is that of one parabolic band with as many holes and the same conductivity or Seebeck coefficient. Those are of the holes alone, and count the undoped crystal's own among them.", "While one sign of carrier conducts, the coefficient depends on how the relaxation time changes with energy, and not on its length. The second set of values has scattering in proportion to the density of states, which in doped crystals missed measurements by more, nearly always falling short, and sometimes had the wrong sign. Among undoped semimetals it had the measured sign in CoSi, NbP, NbAs, TaAs and ScAs, but on r²SCAN's bands not in Fe₂VAl.", "Doping only moves the Fermi level in the static crystal's bands, which is crude at 10²¹ per cm³. Phonon drag and polarons are left out, and whether the crystal can be so doped or so heated isn't calculated."], "caution": "Some of these results are doubtful; see the notes after them.", "structure": {"cell": {"a": 4.887}, "sites": [["Y", "3c", 0, 0.5, 0.5], ["Al", "1a", 0, 0, 0], ["C", "1b", 0.5, 0.5, 0.5]], "relaxed_in": "r²SCAN", "starting_structure": "a calculated one from the Materials Project"}, "values": {"net_doping_per_cm3": [1e+18, 1e+19, 1e+20, 1e+21], "seebeck_coefficient_microvolt_per_K": {"300 K": [-34, -32, -7, 50], "600 K": [-27, -25, -3, 89], "900 K": [-22, -21, -6, 92]}, "seebeck_coefficient_with_scattering_by_density_of_states_microvolt_per_K": {"300 K": [7, 8, 11, -20], "600 K": [-8, -8, -4, -19], "900 K": [-27, -27, -24, -22]}, "conductivity_over_relaxation_time_1e18_per_ohm_m_s": {"300 K": [12, 12, 11, 31], "600 K": [16, 16, 16, 28], "900 K": [22, 22, 21, 28]}, "undoped_seebeck_coefficient_microvolt_per_K": {"300 K": -34, "600 K": -27, "900 K": -22}, "undoped_seebeck_coefficient_with_scattering_by_density_of_states_microvolt_per_K": {"300 K": 7, "600 K": -8, "900 K": -27}, "undoped_conductivity_over_relaxation_time_1e18_per_ohm_m_s": {"300 K": 12, "600 K": 16, "900 K": 22}, "undoped_carriers_of_each_sign_per_cm3": {"300 K": 9.4e+19, "600 K": 1.7e+20, "900 K": 2.9e+20}, "fermi_level_below_the_valence_band_top_eV": {"300 K": [0.08, 0.08, 0.11, 0.29], "600 K": [0.09, 0.09, 0.11, 0.26], "900 K": [0.08, 0.08, 0.1, 0.22]}, "conductivity_mass_in_electron_masses": {"300 K": [0.6, 0.6, 0.62, 0.91], "600 K": [0.72, 0.72, 0.74, 1.0], "900 K": [0.95, 0.96, 0.98, 1.2]}, "seebeck_mass_in_electron_masses": {"300 K": [0.87, 0.87, 0.88, 1.7], "600 K": [1.1, 1.1, 1.1, 1.8], "900 K": [1.5, 1.5, 1.5, 2.0]}, "highest_power_factor_over_relaxation_time_1e10_W_per_m_K2_s": {"300 K": 7.7, "600 K": 22, "900 K": 24}, "doping_at_that_power_factor_per_cm3": {"300 K": 1e+21, "600 K": 1e+21, "900 K": 1e+21}, "seebeck_coefficient_at_that_power_factor_microvolt_per_K": {"300 K": 50, "600 K": 89, "900 K": 92}, "overlap_of_these_bands_eV": 0.17}, "ground_state": {"method": "r²SCAN", "program": "dft", "energy_above_hull_meV_per_atom": 0, "magnetic_order": "none"}, "notes_on_the_results": {"notes": ["The undoped crystal's own electrons and holes change the coefficient by 10 μV/K or more up to 10²⁰ per cm³ at 300 K, up to 10²¹ at 600 K and up to 10²¹ at 900 K, and the second set's often at heavier doping and lower temperature too. Those values, of which some even have their sign reversed, hang on the overlap, and on giving electrons and holes the same relaxation time. r²SCAN can close a real gap. HSE06 gives these bands no gap.", "The bands have an overlap of 0.17 eV, against an overlap of 0.17 eV without spin–orbit coupling. A narrow gap or an overlap can change much with the method, and these results with it.", "Within 0.3 eV of their top, the valence bands have maxima at Γ (one valley).", "If the real crystal has a gap, even HSE06 may leave it too narrow or closed, since the structure was relaxed without one, which can move the bonds that set it.", "The undoped values hang on the overlap, and the coefficient above all on the assumption that electrons and holes have the same relaxation time. At 300 K the two sets disagree even in its sign, so the bands alone don't settle it.", "The highest power factor is sought among the dopings of 10¹⁷ to 10²¹ per cm³ that give the coefficient the carriers' own sign, and leave the Fermi level within 0.5 eV of the overlap. At 300, 600 and 900 K it is still rising at one of those limits. At 300, 600 and 900 K its coefficient is under 100 μV/K in size, so the carriers' own conduction of heat would leave a poor thermoelectric.", "The remaining notes are on the crystal's structure and ground state.", "The ground state's bands, in r²SCAN, touch or overlap only slightly, and that functional can close a real gap."]}, "run_times": {"this_property": ["r²SCAN+SOC single point with band energies, 2 runs (5 atoms, 500 k-points): 14 s (bands at 29 k-points) and 17 s (bands at 28 k-points) on 4 vCPUs (AMD EPYC).", "r²SCAN+SOC single point with band energies, 2 runs (5 atoms, 500 k-points): 6 s (bands at 55 k-points) and 8 s (bands at 62 k-points) on 16 vCPUs (AMD EPYC).", "BoltzTraP2, band interpolation and Boltzmann transport (5 atoms, 8 bands, 150 irreducible k-points): 9 s on 4 vCPUs (AMD EPYC).", "BoltzTraP2, band interpolation and search for valleys (5 atoms, 8 bands, 150 irreducible k-points): 9 s on 4 vCPUs (AMD EPYC).", "Together these used 7.0 vCPU-minutes."]}}